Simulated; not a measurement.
{"formula": "HoMgIn", "space_group": "P-62m", "property": "surface energy and work function", "of": {"face": "(0 0 0 1)", "terminations": ["Mg3In2, with Ho3In at 2.32 Å beneath it as cut", "Ho3In, with Mg3In2 at 2.32 Å beneath it as cut"]}, "method": {"name": "r²SCAN on a slab", "program": "our DFT code", "known_error": "In our r²SCAN tests, work functions were 0.2 eV too low on average and up to 0.7 (37 faces of 16 crystals), and five elements' mean surface energies within 21% of measurement; compounds' are untested."}, "notes": ["The surface stress is rough: in our test on one face of a metal, it went from 0.8 to 1.9 N/m with the mesh and the thickness.", "The cut breaks 18.6 Ho–Mg (3.35 to 3.65 Å), 12.4 Ho–In (3.21 Å) and 6.2 Mg–In (2.94 Å) bonds per nm², for the two new faces together.", "The slab's two sides differ, so its energy and stress are their means, and any pair of numbers is in the order of the terminations.", "The slab is bare and stoichiometric. A learned potential (PET-OMat) chose its cut and starting positions, from which r²SCAN relaxed it, with its middle held. A reconstruction may have been missed, and no other thickness was tried.", "The remaining notes are on the crystal's structure and ground state.", "Ho is calculated as trivalent, with its 4f electrons held in the core, so their moment and levels are left out. Its PAW file is pslibrary's, regenerated with an added f projector that was set by agreement with VASP."], "caution": "The crystal's structure or ground state is in some doubt; see the notes after the results.", "values": {"mean_surface_energy_J_per_m2": 1.32, "work_function_eV": [3.9, 3.59], "mean_tensile_surface_stress_averaged_over_directions_N_per_m": 0.5, "outer_atoms_move_out_from_slab_middle_A": [{"Mg": -0.02, "In": -0.14}, {"Ho": -0.12, "In": 0.27}]}, "structure": {"cell": {"a": 7.469, "c": 4.644}, "sites": [["Ho", "3f", 0.4349, 0, 0], ["Mg", "3g", 0.7585, 0, 0.5], ["In", "1a", 0, 0, 0], ["In", "2d", "1/3", "2/3", 0.5]], "relaxed_in": "r²SCAN", "starting_structure": "a calculated one from the Materials Project", "slab": {"atoms": 27, "thickness_A": 13.9, "surface_cell": {"a": 7.47, "b": 7.47, "gamma": 120.0}}}, "ground_state": {"method": "r²SCAN", "program": "our DFT code", "energy_above_hull_meV_per_atom": 0, "magnetic_order_without_4f_moments": "none"}, "notes_on_the_results": {"notes": ["The remaining notes are on the crystal's structure and ground state.", "Learned potentials relaxed some other structures of this formula and put them higher, and DFT didn't calculate them, so one may still be lower."]}, "run_times": {"this_property": ["The learned potential PET-OMat, first guess at the structure, which DFT may not use (9 atoms): 9 s on 4 vCPUs (AMD EPYC).", "The learned potential PET-OMat, screening and relaxations of candidate slabs, 3 runs (at most 112 atoms): from 21 s (1 face) to 4.8 min (11 faces) on 16 vCPUs (AMD EPYC), summing to 6.0 min.", "Our DFT code, r²SCAN relaxation in a fixed cell, 4 runs (cell with vacuum): from 24 s (18 atoms, 40 k-points, 5 steps) to 59 s (36 atoms, 25 k-points, 4 steps) on 16 vCPUs (AMD EPYC), summing to 2.4 min.", "Our DFT code, r²SCAN single point, 4 runs (cell with vacuum): from 35 s (27 atoms, 64 k-points) to 1.8 min (36 atoms, 49 k-points) on 16 vCPUs (AMD EPYC), summing to 3.9 min.", "Our DFT code, r²SCAN single point, 3 runs (9 atoms): from 30 s (896 k-points) to 2.7 min (1,127 k-points) on 4 vCPUs (AMD EPYC), summing to 5.4 min.", "Together these used 3.6 vCPU-hours.", "These runs were for 4 cuts of its faces together."]}}